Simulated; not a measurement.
{"formula": "Na4Ni(P2O7)F2", "space_group": "Imma", "property": "electronic permittivity and Born charges", "method": {"name": "HSE06 perturbation theory, with the ions held, on the structure from r²SCAN+U (U = 2.4 eV on Ni), in its magnetic order", "program": "dft", "known_error": "In our tests of HSE06 on 15 magnetic insulators, beside four in which it gave no value or didn't finish, the electronic permittivity was typically 6% from the measured one, and no crystal's mean error was much over 10%, except in two compounds of Eu, whose values were 20 and 51% too high."}, "notes": ["The indices and the reflectance, at normal incidence, hold well below the gap and above the vibrations, and the polarisability is by Clausius and Mossotti's relation. A single permittivity is a mean over directions, and the single index and the reflectance follow from the mean electronic permittivity. The principal indices are listed lowest first, and the birefringence is their spread.", "Tensors have x along a and y in the plane of a and b, and a Born tensor is that of the atom at its site's listed position, with a row for each direction of the field. An element's sites are numbered in the structure's order.", "The remaining notes are on the crystal's structure and ground state.", "In our tests on oxides of divalent Mn or Ni, the gap in r²SCAN with a U was mostly too narrow, by up to 1.8 eV.", "r²SCAN+U can choose the wrong magnetic order, or give one to a crystal that really has none."], "caution": "Some of these results are doubtful; see the notes after them.", "values": {"electronic_permittivity": 2.22, "refractive_index": 1.49, "principal_refractive_indices": [1.486, 1.489, 1.493], "birefringence": 0.007, "reflectance_below_the_gap": 0.039, "electronic_polarisability_Å3_per_formula_unit": 14.1, "electronic_permittivity_tensor": [[2.22, 0, 0], [0, 2.21, 0], [0, 0, 2.23]], "born_charges_e": [{"site": "Na1", "mean": 1.15, "tensor": [[1.06, 0, -0.06], [0, 1.3, 0], [-0.09, 0, 1.08]]}, {"site": "Na2", "mean": 1.08, "tensor": [[1.13, 0, 0], [0, 0.95, 0.01], [0, 0.08, 1.15]]}, {"site": "Ni", "mean": 1.96, "tensor": [[2.13, 0, -0.33], [0, 1.66, 0], [-0.21, 0, 2.08]]}, {"site": "P", "mean": 3.13, "tensor": [[3.21, 0, 0], [0, 3.16, -0.12], [0, -0.29, 3.03]]}, {"site": "O1", "mean": -1.6, "tensor": [[-0.91, 0, 0], [0, -2.6, 0], [0, 0, -1.28]]}, {"site": "O2", "mean": -1.49, "tensor": [[-1.15, 0, 0], [0, -1.61, 0.58], [0, 0.55, -1.7]]}, {"site": "O3", "mean": -1.48, "tensor": [[-1.76, -0.09, 0.57], [0, -1.21, 0.14], [0.52, 0.26, -1.46]]}, {"site": "F1", "mean": -1.13, "tensor": [[-1.09, 0, 0], [0, -1.18, 0.08], [0, 0.03, -1.13]]}, {"site": "F2", "mean": -1.05, "tensor": [[-1.59, 0, 0], [0, -0.62, 0], [0, 0, -0.93]]}]}, "structure": {"cell": {"a": 7.035, "b": 14.954, "c": 7.759}, "sites": [["Na", "8g", 0.25, 0.0167, 0.25], ["Na", "8h", 0, 0.1389, 0.9513], ["Ni", "4c", 0.25, 0.25, 0.25], ["P", "8h", 0, 0.1524, 0.5311], ["O", "4e", 0, 0.25, 0.6291], ["O", "8h", 0, 0.0847, 0.6745], ["O", "16j", 0.1803, 0.1495, 0.422], ["F", "4a", 0, 0, 0], ["F", "4e", 0, 0.25, 0.1329]], "relaxed_in": "r²SCAN+U (U = 2.4 eV on Ni)", "starting_structure": "a calculated one from the Materials Project"}, "ground_state": {"method": "r²SCAN+U", "program": "dft", "energy_above_hull_meV_per_atom": 0, "magnetic_order": "antiferromagnetic"}, "notes_on_the_results": {"notes": ["The structure's stability wasn't tested in HSE06. In r²SCAN+U a vibration at Γ is imaginary, at 85i cm⁻¹."]}, "run_times": {"this_property": ["HSE06 single point (32 atoms, 9 k-points, spin-polarised): 50 s on 16 vCPUs (Intel Xeon).", "HSE06 DFPT permittivity and Born charges with their ground state (32 atoms, 9 k-points, further k-points of its own for the field's response, spin-polarised): 11 min on 32 vCPUs (AMD EPYC).", "Together these used 5.9 vCPU-hours."]}}